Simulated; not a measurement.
{"formula": "Ni2Sb3Te", "space_group": "Pm", "property": "relaxed structure and formation energy", "method": {"name": "r²SCAN", "program": "dft", "known_error": "On compounds other than oxides and halides in our tests, it missed measured formation enthalpies by 0.06 eV per atom and volumes by 1.6% on average. Its competing phases and elements may have used any of our builds. Put on one zero, their energies agreed within 0.13 meV per atom in nine of ten, but about one magnetic run in fifty ended in another state."}, "notes": ["A learned potential took the relaxation's first steps, and DFT finished it. No distortion of lower symmetry was looked for, except any that an order of spins or orbitals brings, so the crystal may be unstable against one.", "The values with spin–orbit coupling rest on a further run, with no atom moved. All the others leave it out.", "The hull is built from a list of measured and predicted phases of these elements, in the same method. Most of those were relaxed by a learned potential and then loosely by DFT, which in a few left the potential's cell as it was.", "In our tests the cohesive energies of 22 transition metals missed by 0.4 eV per atom on average, and a compound carries its elements' errors in proportion.", "The states at the Fermi level are averaged over about 0.1 eV.", "A label such as Ni1 counts that element's sites, in the structure's order.", "The formation energy is relative to ferromagnetic fcc Ni, rhombohedral Sb and trigonal Te.", "Our list of phases has no other structure of this formula, so none was compared."], "values": {"formation_energy_eV_per_atom": -0.201, "energy_above_hull_meV_per_atom": 13, "cohesive_energy_eV_per_atom": 3.4, "band_gap_eV": 0.0, "states_at_fermi_level_per_eV_per_atom": 0.42, "unenhanced_sommerfeld_coefficient_mJ_per_K2_per_mol_of_atoms": 1.0, "density_g_per_cm3": 7.83, "volume_Å3_per_atom": 21.56, "magnetic_order": "none", "formation_energy_with_spin_orbit_eV_per_atom": -0.197, "band_gap_with_spin_orbit_eV": 0.0, "states_at_fermi_level_with_spin_orbit_per_eV_per_atom": 0.43, "dimensions_of_bonding": 3, "is_polar": true, "nearest_neighbours_Å": {"Ni–Sb": 2.54, "Ni–Te": 2.55}, "neighbours": {"Ni1": "4 Sb (1 at 2.56, 1 at 2.57 and 2 at 2.59 Å) and 2 Te at 2.60 Å", "Ni2": "5 Sb (1 at 2.54 and 4 at 2.59 Å) and 1 Te at 2.55 Å", "Sb1": "3 Ni (1 at 2.56 and 2 at 2.59 Å) and 1 Sb at 2.88 Å", "Sb2": "3 Ni (1 at 2.57 and 2 at 2.59 Å) and 1 Sb at 2.88 Å", "Sb3": "3 Ni (1 at 2.54 and 2 at 2.59 Å) and 1 Te at 2.93 Å [1 more Te at 3.41 Å]", "Te": "3 Ni (1 at 2.55 and 2 at 2.60 Å) and 1 Sb at 2.93 Å [TeNi₃Sb tetrahedron, angles 97 to 124°]"}, "shortest_distances_of_other_pairs_Å": {"Ni–Ni": 3.91}, "lowest_mixture_of_other_formulas": [{"formula": "NiSb2", "space_group": "Pnnm", "share_of_atoms": 0.615, "formation_energy_eV_per_atom": -0.193, "structure_is_from": "the Materials Project"}, {"formula": "Ni2SbTe2", "space_group": "P6_3/mmc", "share_of_atoms": 0.321, "formation_energy_eV_per_atom": -0.272, "structure_is_from": "the Materials Project"}, {"formula": "Sb2Te3", "space_group": "R-3m", "share_of_atoms": 0.064, "formation_energy_eV_per_atom": -0.126, "structure_is_from": "the Materials Project"}], "energy_above_that_mixture_meV_per_atom": 13}, "structure": {"cell": {"a": 5.267, "b": 3.908, "c": 6.283, "beta": 90.09}, "sites": [["Ni", "1a", 0, 0, 0], ["Ni", "1b", 0.5004, 0.5, 0.4998], ["Sb", "1a", 0.2212, 0, 0.6369], ["Sb", "1a", 0.7804, 0, 0.3649], ["Sb", "1b", 0.7269, 0.5, 0.8564], ["Te", "1b", 0.2822, 0.5, 0.1372]], "relaxed_in": "r²SCAN", "before_relaxation": {"source": "a calculated one from the Open Quantum Materials Database", "space_group": "Pm", "cell": {"a": 5.338, "b": 3.864, "c": 6.325, "beta": 90.28}, "sites": [["Ni", "1a", 0, 0, 0], ["Ni", "1b", 0.4989, 0.5, 0.4988], ["Sb", "1a", 0.2179, 0, 0.6384], ["Sb", "1a", 0.7808, 0, 0.362], ["Sb", "1b", 0.7252, 0.5, 0.8552], ["Te", "1b", 0.2828, 0.5, 0.1373]]}}, "notes_on_the_results": {"notes": ["The relaxed crystal is itself among the listed phases, one from OQMD.", "No lower state came from starting with parallel or opposed spins. The first, coarse run had moments, which died in the relaxation."]}, "run_times": {"relaxation_and_ground_state": ["The learned potential PET-OMat, first guess at the structure, which DFT may not use (6 atoms): 7 s on 4 vCPUs (AMD EPYC).", "r²SCAN single point, 10 runs (6 atoms): from 12 s (280 k-points, light settings) to 33 s (672 k-points) on 4 vCPUs (AMD EPYC), summing to 3.2 min.", "r²SCAN single point, 4 runs (12 atoms, spin-polarised, light settings): from 11 s (140 k-points) to 17 s (144 k-points) on 16 vCPUs (AMD EPYC), summing to 52 s.", "r²SCAN relaxation, 3 runs (6 atoms): from 19 s (672 k-points, 5 steps) to 25 s (280 k-points, spin-polarised, 7 steps) on 16 vCPUs (AMD EPYC), summing to 65 s.", "r²SCAN single point with band energies (6 atoms, 320 k-points, bands at 452 k-points): 14 s on 16 vCPUs (AMD EPYC).", "r²SCAN single point with density of states (6 atoms, 168 k-points, 1,344-point k-mesh for the density of states): 13 s on 16 vCPUs (AMD EPYC).", "r²SCAN+SOC single point with density of states (6 atoms, 168 k-points, 1,344-point k-mesh for the density of states): 42 s on 16 vCPUs (AMD EPYC).", "Together these used 63 vCPU-minutes."]}}